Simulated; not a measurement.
{"formula": "AlCr3VS8", "space_group": "R3m", "property": "a calculation that gave no result", "of": {"calculation": "magnetocrystalline anisotropy", "settings": {"functional": "r2SCAN", "self-consistent": false}}, "method": {"name": "magnetocrystalline anisotropy, for the crystal as relaxed in r²SCAN", "program": "dft"}, "notes": ["The remaining notes are on the crystal's structure and ground state.", "r²SCAN can choose the wrong magnetic order, or give one to a crystal that really has none."], "caution": "The crystal's structure or ground state is in some doubt; see the notes after the results.", "structure": {"cell": {"a": 6.978, "c": 16.875}, "sites": [["Al", "3a", 0, 0, 0], ["Cr", "9b", 0.1568, 0.8432, 0.4587], ["V", "3a", 0, 0, 0.6041], ["S", "3a", 0, 0, 0.3776], ["S", "3a", 0, 0, 0.8659], ["S", "9b", 0.1547, 0.8453, 0.7087], ["S", "9b", 0.1701, 0.8299, 0.2054]], "relaxed_in": "r²SCAN", "starting_structure": "a calculated one, made by putting other elements into a structure from the Materials Project or the Crystallography Open Database and relaxing it with the learned potential PET-OMat"}, "ground_state": {"method": "r²SCAN", "program": "dft", "energy_above_hull_meV_per_atom": 6, "magnetic_order": "antiferromagnetic"}, "notes_on_the_results": {"notes": ["The anisotropy is not settled, since the spins' response to spin–orbit coupling comes out unstable. An unstable response may be the method's fault, or the calculated collinear order may be no minimum.", "The remaining notes are on the crystal's structure and ground state.", "In its magnetic order, a distortion strains the crystal by up to 0.5% and shifts atoms by up to 0.03 Å, which is averaged out in the structure that is given.", "Without a U, the gap in r²SCAN of a compound with moments on an open d shell can be several times too narrow."]}, "run_times": {"this_calculation": ["r²SCAN single point with force-theorem magnetic anisotropy, stopped by an error, 3 runs (26 atoms, 32 k-points, spin-polarised): 2.1 to 3.2 min each on 16 vCPUs (AMD EPYC), summing to 8.1 min."]}}